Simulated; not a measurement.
{"formula": "Rb2KGaBr4", "space_group": "P2/m", "property": "electric field gradients and quadrupole couplings", "method": {"name": "r²SCAN+rVV10", "program": "dft", "known_error": "In our tests on 74 crystals, 83 quadrupole couplings of various elements lay typically 10% from the measured ones, and within 25% four times in five, though small ones can be far off."}, "notes": ["The gradients are for atoms at rest. Vzz is the tensor's principal value of largest size. A coupling is the size of eQVzz/h, for the isotope's tabulated quadrupole moment Q (Stone, IAEA, INDC(NDS)-0833, 2021). A site's number counts its element's sites in the structure's order.", "The remaining notes are on the crystal's structure and ground state.", "The gap of a halide in r²SCAN+rVV10 is typically 25 to 35% too narrow, by our tests."], "values": {"sites": {"Rb1": {"Vzz_1e21_V_per_m2": -1.17, "asymmetry": 0.42, "isotope": "87Rb", "quadrupole_coupling_size_MHz": 3.78, "highest_NQR_line_MHz": 1.95}, "Rb2": {"Vzz_1e21_V_per_m2": -1.53, "asymmetry": 0.45, "isotope": "87Rb", "quadrupole_coupling_size_MHz": 4.94, "highest_NQR_line_MHz": 2.55}, "K": {"Vzz_1e21_V_per_m2": 0.59, "asymmetry": 0.38, "isotope": "39K", "quadrupole_coupling_size_MHz": 0.864, "highest_NQR_line_MHz": 0.442}, "Ga": {"Vzz_1e21_V_per_m2": 0.35, "asymmetry": 0.32, "isotope": "69Ga", "quadrupole_coupling_size_MHz": 1.43, "highest_NQR_line_MHz": 0.73}, "Br1": {"Vzz_1e21_V_per_m2": 4.27, "asymmetry": 0.0, "Vzz_axis": "along its bonds to Ga and Rb", "isotope": "79Br", "quadrupole_coupling_size_MHz": 31.9, "highest_NQR_line_MHz": 16.0}, "Br2": {"Vzz_1e21_V_per_m2": -4.14, "asymmetry": 0.07, "Vzz_axis": "along its bonds to K and Rb", "isotope": "79Br", "quadrupole_coupling_size_MHz": 30.9, "highest_NQR_line_MHz": 15.4}}}, "structure": {"cell": {"a": 8.093, "b": 4.679, "c": 8.098, "beta": 109.44}, "sites": [["Rb", "1a", 0, 0, 0], ["Rb", "1e", 0.5, 0.5, 0], ["K", "1f", 0, 0.5, 0.5], ["Ga", "1g", 0.5, 0, 0.5], ["Br", "2m", 0.2497, 0, 0.7324], ["Br", "2n", 0.2615, 0.5, 0.2705]], "relaxed_in": "r²SCAN+rVV10", "starting_structure": "a calculated one from the Alexandria database"}, "ground_state": {"method": "r²SCAN+rVV10", "program": "dft", "energy_above_hull_meV_per_atom": 83, "magnetic_order": "none"}, "notes_on_the_results": {"notes": ["By Löwdin's projections, Br1's p orbital along the axis of Vzz holds 1.85 electrons, and the two across it 1.93 each on average; Br2's p orbital along the axis of Vzz holds 1.92 electrons, and the two across it 1.85 each on average. These counts move charge from anions to cations, so they compare only between sites with like neighbours, and to about 0.03 electron. In our tests an imbalance of under 0.2 electron followed the gradient poorly."]}, "run_times": {"this_property": ["r²SCAN+rVV10 single point with electric field gradients (8 atoms, 128 k-points): 22 s on 4 vCPUs (Intel Xeon).", "r²SCAN+rVV10 single point (8 atoms, 128 k-points): 42 s on 4 vCPUs (Intel Xeon).", "Together these used 4.3 vCPU-minutes."]}}